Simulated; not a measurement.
{"property": "core-level binding energies and their shifts (XPS)", "surface": "bare Pd(111)", "species": "What this step leaves on the surface.", "step": "Dissociative adsorption, on bare Pd(111): Ti(NMe₂)₄ dissociates at its bond to NMe₂", "equation": "Ti(NMe₂)₄ → Ti(NMe₂)₃* + NMe₂*", "notation": "A star marks what is bound to the surface. NMe₂ is dimethylamido.", "molecules": ["Ti(NMe₂)₄, tetrakis(dimethylamido)titanium (TDMAT)"], "structure_from": "r²SCAN+rVV10 in our DFT code relaxed it, after a search with a learned potential. In that functional the step's energy is -2.90 eV, where a negative one is downhill. That doesn't show that the step occurs, and the product may have lower forms.", "series": ["Core levels after a step on several surfaces: Ti(NMe₂)₄ dissociates at its bond to NMe₂, changing the surface", "Core levels after a step on bare Pd(111): TiL₄ dissociates at its bond to L, changing the ligand L"], "slab": "The slab was cut from the bulk crystal, with 4 atomic layers. The lowest 2 are held at the bulk's places. Here its cell has 64 Pd, Ti, 8 C, 4 N and 24 H in all, on 1.05 nm², which makes 0.95 of the added species per nm².", "definition": "A binding energy is the energy that takes one electron out of that atom's core shell, with the other electrons relaxed and the nuclei held, as in the main line of an X-ray photoelectron spectrum (XPS). It counts from the Fermi level. For a shift from a gas, the clean face's work function is added. A shift is this line less the other, so that a positive one is a higher binding energy. Its initial-state part is the change in the depth of the shell's Kohn–Sham level without a hole, and its final-state part is the rest, which is negative where the hole is better screened. Satellites, multiplets and vibrations are left out.", "method": "Plane-wave PAW DFT in VASP 6.6.1, in r²SCAN, RPBE and PBEsol, all on that one structure, with a cutoff of 450 eV, real-space projectors, Gaussian smearing of 0.15 eV, a shifted 3×3 mesh, and the Coulomb kernel cut off across the vacuum. The PAW files are Pd, Ti_sv, C, N_GW and H. Each energy is the difference of two self-consistent total energies, with and without the hole (ΔSCF). The hole is spherical and has no spin, and the rest of the core is frozen. The runs have no spin. The electron goes to the Fermi level. Our own classical correction, for a charge and its mirror image with the calculated dipole, takes out the repulsion of the hole's periodic images. Charges are Bader's, from critic2, and count the hole's own. They're only a rough guide to a shift, since a hole makes its atom's basin swell, and the border between two atoms of one element moves easily. So a species' gain of Bader electrons overstates what the hole draws from the slab, most of all where its atom is bonded to the surface. A bond here is a distance within about 0.4 Å of the sum of two covalent radii.", "scale": "The calculation gives only differences, so each functional is made to match one measured line of each element, which no shift depends on: Ti 2p3/2 at 453.8 eV from the Fermi level in titanium (as given by the X-Ray Data Booklet); N 1s at 405.52 eV in NH3 gas (as given by Jana and Herbert, 2023); C 1s at 290.84 eV in CH4 gas (as given by Wang and Chong, 2025); Pd 3d5/2 at 335.08 eV from the Fermi level in palladium (as given by NIST Technical Note 1289).", "known_errors": "Our lab check was on faces of metals, clean and with atoms or small molecules. r²SCAN missed 19 measured shifts of the substrate's own top atoms by 0.07 eV on average, or 20% of their mean size (RPBE by 0.06 eV and PBEsol by 0.06 eV), and by 0.1 at most, and had the right sign in 15 of the 15 of 0.2 eV or more. It missed 34 binding energies by 0.20 eV on average, or 0.05% (RPBE by 0.26 eV and PBEsol by 0.27 eV), and by 0.7 at most. In a change of those from one species or surface to another it missed by 0.29 eV, or 23% of the changes' mean size. That met our own marks. It had no case like this one, with such a species on this sort of substrate, so these values' errors may be larger. A transition metal's own line in a compound is less sure: r²SCAN missed 6 measured shifts of Ti, Cr, Fe and Co between gases by 0.45 eV on average, or 18% (HSE06 by 0.30 eV). The scale of Ti is set in a metallic crystal, and carries over to other materials less well. On such scales r²SCAN's binding energies of gases were off from measurements by -0.1 to +0.1 eV for Sn, -1.2 to -0.3 eV for Ti, -1.1 to -0.3 eV for Cr, +0.3 to +0.4 eV for Fe and +0.2 to +0.9 eV for Co (at most 0.3%), and no other element was tested. A distance between such a line and another element's has that error too, and shifts between like compounds should be surer. On the molecules by which we chose the PAW files, r²SCAN's shifts differed on average from those of all-electron PySCF, whose whole core relaxes, by 0.09 eV for Ti (3%; 3 molecules; 0.10 eV in the final-state part alone), 0.04 eV for N (1%; 8 molecules; 0.02 eV in the final-state part alone), 0.05 eV for C (1%; 10 molecules; 0.03 eV in the final-state part alone) and 0.12 eV for Pd (in a shift of only 0.0; 2 molecules; 0.01 eV in the final-state part alone). In tests on Al, Cu or Ru, a line moved by 0.02 eV on average and 0.07 at most with the holes twice as far apart, at the same coverage (6 holes, in PBEsol); by 0.01 eV on average and 0.02 at most with a finer k-mesh (6 holes, in PBEsol); by 0.04 eV on average and 0.14 at most with a cutoff of 600 eV and exact projectors (6 holes, in r²SCAN). At the top of a tall species the holes' distance moved one by 0.11 eV. No thicker slab of a metal was tested. No shift of a surface species from a free molecule was checked against measurements, and such a one also has the error of the face's vacuum level. The lines are for this coverage, and include the field of the species in the other cells. In three PBEsol tests outside metals, a quarter of the coverage moved a line by 0.14 to 0.37 eV, or 14 to 27% of the species' change to the vacuum level. A line also depends on its structure: bonds 0.02 Å shorter moved one molecule's Hf 4f by 0.22 eV.", "substrate": {"about": "Its own lines are of a hole in a supercell of 64 atoms of the bulk crystal, at the slab's calculated lattice. The scales' crystals have lattices of their own, so even a pure metal's line can differ a little from the one that sets its scale.", "binding_energy_eV": {"Pd 3d5/2": {"r²SCAN": 335.09, "RPBE": 335.09, "PBEsol": 335.09}}, "clean_face's_work_function_eV": {"r²SCAN": 5.28, "RPBE": 5.08, "PBEsol": 5.4}, "work_function_with_the_species_in_r²SCAN_eV": 3.34}, "lines": [{"line": "Ti 2p3/2", "atom": "Ti1", "which_is": "Ti in C6H18N3Ti, bonded to 3 N, and to 3 Pd of the surface", "atoms_like_it_with_itself": 1, "bond_lengths_ang": {"N": [1.91, 2.01, 2.01], "surface Pd": [2.43, 2.61, 2.66]}, "height_over_the_clean_face's_outermost_heavy_atom_ang": 2.1, "doubt": "So cases with and without spin compare poorly.", "binding_energy_eV": {"RPBE": 454.96, "PBEsol": 454.91}, "shifts": [{"from": "free Ti(NMe2)4's Ti bonded to 4 N", "eV": {"RPBE": -0.36, "PBEsol": 0.0}, "initial-state_part_in_r²SCAN_eV": 2.48, "final-state_part_in_r²SCAN_eV": -2.71}], "in_r²SCAN": {"bader_charge_without_and_with_the_hole_e": [1.86, 1.51], "species'_gain_of_bader_electrons_with_the_hole": 1.13, "correction_for_the_hole's_images_already_included_eV": 0.0}}, {"line": "N 1s", "atom": "N2", "which_is": "N in C2H6N, bonded to 2 C, and to 2 Pd of the surface", "atoms_like_it_with_itself": 1, "bond_lengths_ang": {"C": [1.46, 1.46], "surface Pd": [2.07, 2.19]}, "height_over_the_clean_face's_outermost_heavy_atom_ang": 1.8, "binding_energy_eV": {"r²SCAN": 397.85, "RPBE": 397.92, "PBEsol": 398.12}, "shifts": [{"from": "free Ti(NMe2)4's N bonded to 2 C and Ti", "eV": {"r²SCAN": 0.3, "RPBE": 0.22, "PBEsol": 0.52}, "initial-state_part_in_r²SCAN_eV": 3.4, "final-state_part_in_r²SCAN_eV": -3.1}], "in_r²SCAN": {"bader_charge_without_and_with_the_hole_e": [-0.99, -1.09], "species'_gain_of_bader_electrons_with_the_hole": 0.81, "correction_for_the_hole's_images_already_included_eV": 0.0}}, {"line": "C 1s", "atom": "C3", "which_is": "C in C2H6N, bonded to 3 H and N", "atoms_like_it_with_itself": 2, "bond_lengths_ang": {"H": [1.1, 1.1, 1.1], "N": [1.46]}, "height_over_the_clean_face's_outermost_heavy_atom_ang": 2.6, "binding_energy_eV": {"r²SCAN": 285.0, "RPBE": 284.97, "PBEsol": 284.94}, "shifts": [{"from": "free Ti(NMe2)4's C bonded to 3 H and N (the mean of 8 such atoms, at 290.83 eV in r²SCAN, which lie from 290.77 to 290.88)", "eV": {"r²SCAN": -0.55, "RPBE": -0.71, "PBEsol": -0.46}, "initial-state_part_in_r²SCAN_eV": 1.85, "final-state_part_in_r²SCAN_eV": -2.4}], "in_r²SCAN": {"bader_charge_without_and_with_the_hole_e": [0.29, -0.75], "species'_gain_of_bader_electrons_with_the_hole": 0.67, "range_of_the_like_atoms'_initial-state_shifts_from_this_one_eV": [0.0, 0.06], "correction_for_the_hole's_images_already_included_eV": -0.01}}, {"line": "N 1s", "atom": "N4", "which_is": "N in C6H18N3Ti, bonded to 2 C and Ti, and to Pd of the surface", "atoms_like_it_with_itself": 2, "bond_lengths_ang": {"C": [1.46, 1.46], "Ti": [2.01], "surface Pd": [2.23]}, "height_over_the_clean_face's_outermost_heavy_atom_ang": 2.4, "binding_energy_eV": {"r²SCAN": 398.08, "RPBE": 398.09, "PBEsol": 398.24}, "shifts": [{"from": "free Ti(NMe2)4's N bonded to 2 C and Ti", "eV": {"r²SCAN": 0.53, "RPBE": 0.4, "PBEsol": 0.64}, "initial-state_part_in_r²SCAN_eV": 2.94, "final-state_part_in_r²SCAN_eV": -2.41}], "in_r²SCAN": {"bader_charge_without_and_with_the_hole_e": [-1.18, -1.18], "species'_gain_of_bader_electrons_with_the_hole": 0.72, "correction_for_the_hole's_images_already_included_eV": -0.01}}, {"line": "N 1s", "atom": "N5", "which_is": "N in C6H18N3Ti, bonded to 2 C and Ti", "atoms_like_it_with_itself": 1, "bond_lengths_ang": {"C": [1.44, 1.45], "Ti": [1.91]}, "height_over_the_clean_face's_outermost_heavy_atom_ang": 3.4, "binding_energy_eV": {"r²SCAN": 397.77, "RPBE": 397.74, "PBEsol": 397.87}, "shifts": [{"from": "free Ti(NMe2)4's N bonded to 2 C and Ti", "eV": {"r²SCAN": 0.21, "RPBE": 0.05, "PBEsol": 0.27}, "initial-state_part_in_r²SCAN_eV": 2.07, "final-state_part_in_r²SCAN_eV": -1.86}], "in_r²SCAN": {"bader_charge_without_and_with_the_hole_e": [-1.25, -1.18], "species'_gain_of_bader_electrons_with_the_hole": 0.73, "correction_for_the_hole's_images_already_included_eV": -0.05}}, {"line": "C 1s", "atom": "C6", "which_is": "C in C6H18N3Ti, bonded to 3 H and N", "atoms_like_it_with_itself": 6, "bond_lengths_ang": {"H": [1.09, 1.1, 1.1], "N": [1.46]}, "height_over_the_clean_face's_outermost_heavy_atom_ang": 3.0, "binding_energy_eV": {"r²SCAN": 285.29, "RPBE": 285.24, "PBEsol": 285.18}, "shifts": [{"from": "free Ti(NMe2)4's C bonded to 3 H and N (the mean of 8 such atoms, at 290.83 eV in r²SCAN, which lie from 290.77 to 290.88)", "eV": {"r²SCAN": -0.26, "RPBE": -0.44, "PBEsol": -0.22}, "initial-state_part_in_r²SCAN_eV": 1.9, "final-state_part_in_r²SCAN_eV": -2.16}], "in_r²SCAN": {"bader_charge_without_and_with_the_hole_e": [0.3, -0.8], "species'_gain_of_bader_electrons_with_the_hole": 0.64, "range_of_the_like_atoms'_initial-state_shifts_from_this_one_eV": [-0.25, 0.28], "correction_for_the_hole's_images_already_included_eV": -0.02}}, {"line": "Pd 3d5/2", "atom": "Pd7", "which_is": "surface Pd bonded to 9 Pd, and to N and Ti of the species", "atoms_like_it_with_itself": 2, "bond_lengths_ang": {"Pd": "2.72 to 2.90", "species N": [2.23], "species Ti": [2.66]}, "height_over_the_clean_face's_outermost_heavy_atom_ang": 0.2, "binding_energy_eV": {"r²SCAN": 335.46, "RPBE": 335.42, "PBEsol": 335.42}, "shifts": [{"from": "the substrate's own line", "eV": {"r²SCAN": 0.38, "RPBE": 0.33, "PBEsol": 0.33}, "initial-state_part_in_r²SCAN_eV": 0.3, "final-state_part_in_r²SCAN_eV": 0.08}], "in_r²SCAN": {"bader_charge_without_and_with_the_hole_e": [0.0, 0.18], "range_of_the_like_atoms'_initial-state_shifts_from_this_one_eV": [0.0, 0.11], "correction_for_the_hole's_images_already_included_eV": 0.0}}, {"line": "Pd 3d5/2", "atom": "Pd8", "which_is": "surface Pd bonded to 9 Pd, and to Ti of the species", "atoms_like_it_with_itself": 1, "bond_lengths_ang": {"Pd": "2.73 to 2.83", "species Ti": [2.43]}, "height_over_the_clean_face's_outermost_heavy_atom_ang": 0.1, "binding_energy_eV": {"r²SCAN": 335.76, "RPBE": 335.66, "PBEsol": 335.62}, "shifts": [{"from": "the substrate's own line", "eV": {"r²SCAN": 0.67, "RPBE": 0.58, "PBEsol": 0.53}, "initial-state_part_in_r²SCAN_eV": 0.16, "final-state_part_in_r²SCAN_eV": 0.51}], "in_r²SCAN": {"bader_charge_without_and_with_the_hole_e": [-0.26, -0.04], "correction_for_the_hole's_images_already_included_eV": 0.0}}, {"line": "Pd 3d5/2", "atom": "Pd9", "which_is": "surface Pd bonded to 9 Pd, and to N of the species", "atoms_like_it_with_itself": 2, "bond_lengths_ang": {"Pd": "2.70 to 2.90", "species N": [2.19]}, "height_over_the_clean_face's_outermost_heavy_atom_ang": 0.2, "binding_energy_eV": {"r²SCAN": 335.26, "RPBE": 335.22, "PBEsol": 335.23}, "shifts": [{"from": "the substrate's own line", "eV": {"r²SCAN": 0.17, "RPBE": 0.13, "PBEsol": 0.15}, "initial-state_part_in_r²SCAN_eV": 0.13, "final-state_part_in_r²SCAN_eV": 0.04}], "in_r²SCAN": {"bader_charge_without_and_with_the_hole_e": [0.12, 0.27], "range_of_the_like_atoms'_initial-state_shifts_from_this_one_eV": [0.0, 0.34], "correction_for_the_hole's_images_already_included_eV": 0.0}}], "agreement_of_the_functionals": {"shifts_whose_sign_they_agree_on": 7, "shifts_whose_sign_they_disagree_on": 0, "other_shifts_within_0.1_eV_of_zero_in_one_or_more": 2, "their_mean_span": "0.20 eV, or 54% of the shifts' mean size"}, "clean_face's_top_atoms'_binding_energies_in_r²SCAN_eV": ["Pd bonded to 9 Pd, 0.0 Å deep: 334.83", "Pd bonded to 12 Pd, 2.2 Å deep: 335.02"], "structure": {"about": "In Å, with z along the outward normal. The atoms with lines are numbered, and the rest of the species and the slab's nearest atoms follow.", "cell_ang": [[11.004, 0.0, 0.0], [-5.502, 9.529, 0.0], [0.0, 0.0, 23.0]], "atoms": ["Ti1 0.00 0.00 0.00", "N2 3.62 2.70 -0.31", "C3 2.67 3.39 0.56", "N4 1.58 -1.21 0.31", "N5 -0.12 1.34 1.36", "C6 2.72 -0.50 0.90", "Pd7 1.51 -1.05 -1.92", "Pd8 0.07 1.36 -2.01", "Pd9 2.88 1.41 -1.91", "C 1.60 -2.59 0.77", "H 2.57 -3.05 0.55", "H 1.44 -2.63 1.86", "H 0.84 -3.19 0.27", "H 2.72 -0.61 1.99", "H 2.67 0.56 0.64", "H 3.67 -0.89 0.50", "C 4.73 2.25 0.53", "H 4.35 1.67 1.39", "H 5.43 1.61 -0.03", "H 5.30 3.10 0.93", "H 1.83 3.80 -0.01", "H 3.16 4.21 1.10", "H 2.26 2.69 1.30", "C -1.88 -2.34 0.81", "N -1.73 -1.01 0.24", "C -2.84 -0.18 0.71", "H -1.12 -3.02 0.43", "H -2.86 -2.76 0.54", "H -1.81 -2.30 1.91", "H -2.77 0.84 0.31", "H -3.80 -0.60 0.38", "H -2.84 -0.13 1.81", "C -0.65 2.68 1.37", "C 0.09 0.81 2.69", "H -0.76 3.06 0.35", "H -1.64 2.72 1.86", "H 0.01 3.37 1.92", "H -0.83 0.87 3.30", "H 0.39 -0.24 2.66", "H 0.88 1.36 3.23", "Pd 4.23 3.74 -1.99", "Pd 5.62 1.33 -2.16", "Pd 1.39 3.75 -2.13", "Pd -1.39 -1.05 -1.94", "Pd -2.68 1.38 -2.10", "Pd 0.07 -3.43 -2.09", "Pd 6.90 -1.05 -2.11", "Pd -1.31 3.73 -2.07", "Pd 4.23 -1.05 -2.07", "Pd 2.84 -3.44 -2.09", "Pd 2.79 6.09 -2.10", "Pd 0.05 -0.25 -4.24", "Pd 2.79 -0.19 -4.23", "Pd 1.43 2.14 -4.31", "Pd -1.30 2.15 -4.33", "Pd 1.43 -2.59 -4.31", "Pd 4.17 2.15 -4.33", "Pd -4.03 3.74 -2.08", "Pd 0.05 6.11 -2.07"]}, "run_times": ["the ground state of a slab in VASP, in PBEsol and then RPBE and then r²SCAN (101 atoms): 3,096 s on 16 vCPUs (AMD EPYC).", "a core hole of a slab in VASP, in PBEsol and then RPBE and then r²SCAN, 9 runs (101 atoms): 1,977 to 4,167 s each on 16 vCPUs (AMD EPYC, Intel Xeon)."]}